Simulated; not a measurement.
{"formula": "Nb5Cr4Al", "space_group": "P4/mmm", "property": "Bader charges", "method": {"name": "r²SCAN, with Bader's analysis of the density", "program": "our DFT code", "known_error": "In our tests on over 100 crystals, our DFT code's and VASP's mean charges of an element differed by 0.01 e in the median, and by about 0.3 e at most, in perchlorates, where our DFT code's match a calculation with all the electrons."}, "notes": ["Sites are numbered by element in the order of the structure's list, and are given only where an element's atoms differ by 0.05 e or more.", "A Bader charge is not an oxidation state: in a salt it's usually smaller, and in an alloy it also counts how the atoms share the space.", "Our own script averages the atoms' charges, and gives any maximum of the density on a bond between two like atoms of a non-metal or metalloid to those atoms.", "Electrons between the atoms, as in an electride, count as an atom's unless the density has a maximum there.", "The remaining notes are on the crystal's structure and ground state.", "r²SCAN puts the magnetic metals Cr, Fe and Co too low in energy beside many of their compounds, so one that has been made can seem unstable, most of all where that element is among its competing phases.", "r²SCAN can give a metal moments that are too large, or that the real one lacks, and can choose the wrong order."], "caution": "The crystal's structure or ground state is in some doubt; see the notes after the results.", "structure": {"cell": {"a": 3.133, "c": 15.552}, "sites": [["Nb", "1a", 0, 0, 0], ["Nb", "2g", 0, 0, 0.1989], ["Nb", "2g", 0, 0, 0.3904], ["Cr", "2h", 0.5, 0.5, 0.0984], ["Cr", "2h", 0.5, 0.5, 0.2998], ["Al", "1d", 0.5, 0.5, 0.5]], "relaxed_in": "r²SCAN", "starting_structure": "a guess, made by putting other elements into a known structure and scaling its cell"}, "values": {"mean_charges_e": {"Nb": 0.31, "Cr": -0.33, "Al": -0.2}, "charges_of_unlike_sites_e": {"Nb1": 0.33, "Nb2": 0.41, "Nb3": 0.2}, "mean_basin_volumes_Å3": {"Nb": 16.3, "Cr": 14.0, "Al": 15.2}}, "ground_state": {"method": "r²SCAN", "program": "our DFT code", "energy_above_hull_meV_per_atom": 192, "magnetic_order": "antiferromagnetic", "kind_of_order_is_decided_in_this_method": false}, "notes_on_the_results": {"notes": ["The remaining notes are on the crystal's structure and ground state.", "The magnetic order is undecided, since the lowest states are too close to rank with confidence."]}, "run_times": {"this_property": ["Our DFT code, r²SCAN single point with Bader charges (20 atoms, 288 k-points, spin-polarised): 56 s on 16 vCPUs (AMD EPYC)."]}}